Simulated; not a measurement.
{"formula": "Co2TeO3", "space_group": "C2/c", "property": "band gap and magnetic moments under pressure", "method": {"name": "r²SCAN+U (U = 2.3 eV on Co), from cells of slightly less and more volume with the shape and atoms relaxed, at 0 K", "program": "dft", "known_error": "In our tests of r²SCAN on nine mostly stiff crystals without moments, the gap's dE/d ln V was on average 1.0 eV from the measured one and its dE/dP 7 meV per GPa, though a soft crystal's error per GPa can be many times that, and those tests say nothing of a magnet's slopes."}, "notes": ["The slopes leave out spin–orbit coupling, which can change them.", "The remaining notes are on the crystal's structure and ground state.", "In our tests on oxides, the gap in r²SCAN with a U missed measured ones by 0.5 eV on average, and was about as often too wide as too narrow.", "r²SCAN+U can choose the wrong magnetic order, or give one to a crystal that really has none."], "structure": {"cell": {"a": 10.802, "b": 5.544, "c": 6.579, "beta": 121.24}, "sites": [["Co", "8f", 0.1817, 0.1299, 0.2776], ["Te", "4e", 0, 0.5805, 0.25], ["O", "4e", 0, 0.2216, 0.25], ["O", "8f", 0.2251, 0.4896, 0.3792]], "relaxed_in": "r²SCAN+U (U = 2.3 eV on Co)", "starting_structure": "a calculated one from the Alexandria database"}, "values": {"gap_slope_with_pressure_meV_per_GPa": 379, "gap_slope_with_log_volume_eV": -9.09, "least_direct_gap_slope_with_log_volume_eV": -7.31, "log_moment_slope_with_log_volume": 0.0, "hydrostatic_bulk_modulus_GPa": 24.0}, "ground_state": {"method": "r²SCAN+U", "program": "dft", "energy_above_hull_meV_per_atom": 250, "band_gap_eV": 0.68, "band_gap_with_spin_orbit_eV": 0.69, "magnetic_order": "antiferromagnetic"}, "notes_on_the_results": {"notes": ["With 2% less and more volume (steps of 0.02 in ln V), and the shape and atoms relaxed, in the same magnetic order, the pressure changes by +0.55 and −0.41 GPa, which is a bulk modulus of 24.0 GPa. Each 1% of volume changes a by −0.22%, b by 0.34% and c by 0.28%, and the angles too.", "The r²SCAN+U gap changes by +186 meV when squeezed and by −178 meV when stretched, so dE/d ln V is −9.09 eV and dE/dP is 378.7 meV per GPa.", "The least direct gap changes by +150 meV when squeezed and by −142 meV when stretched, so its dE/d ln V is −7.31 eV and its dE/dP is 304.3 meV per GPa.", "The integral of the spin density's size, which is 0.94 μB per atom, changes by −0.01% when squeezed and by +0.01% when stretched, so d ln m/d ln V is 0.00."]}, "run_times": {"this_property": ["r²SCAN+U relaxation in a fixed cell, 9 runs (24 atoms, 120 k-points, spin-polarised): from 32 s (2 steps) to 85 s (6 steps) on 16 vCPUs (AMD EPYC), summing to 9.2 min.", "r²SCAN+U single point with band energies, 3 runs (24 atoms, 120 k-points, spin-polarised): from 27 s (bands at 46 k-points) to 42 s (bands at 57 k-points) on 16 vCPUs (AMD EPYC), summing to 99 s.", "Together these used 2.9 vCPU-hours."]}}